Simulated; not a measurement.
{"formula": "Sr8Ca3", "space_group": "C2/m", "property": "magnetic moments under pressure", "method": {"name": "r²SCAN, from cells of slightly less and more volume with the shape and atoms relaxed, at 0 K", "program": "dft", "known_error": "In our tests of r²SCAN on three strongly magnetic metals, the net moment's fall with pressure was within 12% of the measured one in two of them, but three times too small in YFe₂, and in 29 crystals whose d ln m/d ln V was 1 or more, another meta-GGA found no magnetic order in half, and typically differed by a factor of two in the rest."}, "caution": "Some of these results are doubtful; see the notes after them.", "structure": {"cell": {"a": 13.349, "b": 5.924, "c": 15.234, "beta": 105.23}, "sites": [["Sr", "4i", 0.1814, 0, 0.2735], ["Sr", "4i", 0.2732, 0, 0.9089], ["Sr", "4i", 0.366, 0, 0.5448], ["Sr", "4i", 0.4539, 0, 0.1828], ["Ca", "2a", 0, 0, 0], ["Ca", "4i", 0.0907, 0, 0.6333]], "relaxed_in": "r²SCAN", "starting_structure": "a calculated one from the Alexandria database"}, "values": {"log_moment_slope_with_log_volume": 2.58, "hydrostatic_bulk_modulus_GPa": 13.1}, "ground_state": {"method": "r²SCAN", "program": "dft", "energy_above_hull_meV_per_atom": 24, "magnetic_order": "ferromagnetic", "kind_of_order_is_decided_in_this_method": false}, "notes_on_the_results": {"notes": ["With 2% less and more volume (steps of 0.02 in ln V), and the shape and atoms relaxed, in the same magnetic order, the pressure changes by +0.27 and −0.25 GPa, which is a bulk modulus of 13.1 GPa. Each 1% of volume changes a by 0.35%, b by 0.33% and c by 0.32%, and the angles too.", "The integral of the spin density's size, which is 0.21 μB per atom, changes by −4.85% when squeezed and by +5.48% when stretched, so d ln m/d ln V is 2.58. The net moment changes by −0.071 and +0.073 μB per formula unit.", "Its elastic constants didn't settle whether the structure is mechanically stable, and these results are for it with its symmetry kept.", "The remaining notes are on the crystal's structure and ground state.", "The magnetic order is undecided, since the lowest states are too close to rank with confidence. DFT often gives a metal weak moments that the real one lacks, so this one's may not be real."]}, "run_times": {"this_property": ["r²SCAN relaxation in a fixed cell, 9 runs (11 atoms, 180 k-points, spin-polarised): from 84 s (1 step) to 2.5 min (2 steps) on 16 vCPUs (AMD EPYC), summing to 17 min."]}}